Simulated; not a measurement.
{"formula": "CsPbBr3", "space_group": "Pnma", "property": "the band gap in LAK, TASK, mTASK or HLE17, semilocal stand-ins for a hybrid", "method": {"name": "a meta-GGA made for gaps, starting from the crystal as relaxed in r²SCAN+rVV10", "program": "VASP 6.6.1", "settings": {"functional": "LAK"}, "run_in": "LAK", "in_general": "Each meta-GGA is self-consistent on the ground state's structure and magnetic order, without spin–orbit coupling. In our tests against measured gaps, mean errors for s–p semiconductors and wide-gap insulators were: TASK +0.1 and −0.5 eV, mTASK +0.4 and +0.5, LAK −0.2 and −2.4, HLE17 −0.3 and −1.7, and r²SCAN −0.6 and −2.5. All were low for oxides with empty d shells, and TASK averaged −0.7 in oxides and fluorides. VASP gives the levels, and our own scripts find the band edges. Any check in GPAW calls Libxc through a wrapper of our own for LAK and HLE17, and makes some of its PAW files afresh."}, "structure": {"cell": {"a": 8.434, "b": 11.736, "c": 7.909}, "sites": [["Cs", "4c", 0.0727, 0.25, 0.4746], ["Pb", "4a", 0, 0, 0], ["Br", "4c", 0.4958, 0.25, 0.57], ["Br", "8d", 0.196, 0.5362, 0.6891]], "relaxed_in": "r²SCAN+rVV10", "starting_structure": "a measured one from the Crystallography Open Database"}, "values": {"band_gap_in_LAK_in_eV": 2.62, "excess_of_the_least_direct_gap_over_the_band_gap_in_LAK_in_eV": 0}, "notes_on_the_results": {"notes": ["Band gap in LAK, by VASP, on the structure that r²SCAN+rVV10 gave: 2.62 eV, direct, at Γ.", "Band gap in r²SCAN+rVV10 itself, by our DFT code in the ground state: 2.34 eV, direct, at Γ."]}, "run_times": {"this_calculation": ["VASP, LAK ground state and band-edge search (20 atoms, 18 k-points): 13 min on 16 vCPUs (AMD EPYC)."]}}